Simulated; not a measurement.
{"formula": "CaLa2BiO6", "space_group": "R3", "property": "refractive index and optical absorption", "method": {"name": "r²SCAN by independent particles, moved to HSE06's gap, without excitons, local fields, phonons or spin–orbit coupling", "program": "dft", "known_error": "We have no test on magnets, and in our tests on 54 other crystals with direct gaps over 1.2 eV, it missed the refractive index measured below the gap by 3% on average."}, "notes": ["The onsets share the error of HSE06's gap. We have no test on such magnets, and in our tests on 44 magnetic insulators of 3d metals HSE06 missed the measured gap by 0.7 eV on average.", "The remaining notes are on the crystal's structure and ground state.", "r²SCAN can choose the wrong magnetic order, or give one to a crystal that really has none."], "caution": "Some of these results are doubtful; see the notes after them.", "structure": {"cell": {"a": 6.061, "c": 15.104}, "sites": [["Ca", "3a", 0, 0, 0], ["La", "3a", 0, 0, 0.2275], ["La", "3a", 0, 0, 0.7276], ["Bi", "3a", 0, 0, 0.5043], ["O", "9b", 0.0239, 0.7328, 0.6024], ["O", "9b", 0.0293, 0.3048, 0.1062]], "relaxed_in": "r²SCAN", "starting_structure": "a calculated one from the Alexandria database"}, "values": {"refractive_index_at_long_wavelengths": 2.22, "electronic_permittivity": 4.92, "refractive_index_at_589_nm": 2.27, "refractive_index_at_589_nm_by_polarisation": {"across c": 2.33, "along c": 2.15}, "birefringence_at_long_wavelengths": 0.07, "birefringence_at_589_nm": 0.184, "abbe_number": null, "onset_of_direct_absorption_at_1_per_μm_eV": 1.3, "onset_above_band_gap_eV": 0.1, "onset_of_direct_absorption_at_10_per_μm_eV": 1.3, "direct_absorption_at_589_nm_per_μm": 0, "efficiency_of_an_ideal_solar_cell_0.5_μm_thick_by_direct_absorption_percent": 6.3}, "ground_state": {"method": "r²SCAN", "program": "dft", "energy_above_hull_meV_per_atom": 97, "magnetic_order": "antiferromagnetic", "kind_of_order_is_decided_in_this_method": false}, "notes_on_the_results": {"notes": ["Every transition is moved up by 0.70 eV, which makes the least direct gap 1.30 eV, as in HSE06. The band gap in HSE06 is 1.20 eV, and without phonons nothing is absorbed between the two.", "The transition across r²SCAN's least direct gap is weak: its Kane energy 2|p|²/m is 0.09 eV, as a mean over polarisations (0.00 across c and 0.26 along c). No transition at that point up to 3.0 eV higher has a mean Kane energy of 1 eV. But absorption is strong just above that gap, so the transition across the least direct gap doesn't describe the edge.", "Up to 8 eV, the mean ε₂, smoothed by 0.1 eV, has peaks of 3.4 at 2.9 eV, 1.2 at 4.8 eV, 4.2 at 5.6 eV and 6.9 at 7.3 eV.", "The mean index rises by 0.3088 from 656 to 486 nm, for an Abbe number of 4.1, which doesn't count, since the crystal absorbs at or near those wavelengths.", "Sunlight (AM1.5G) offers 39.9 mA/cm² above the band gap of 1.20 eV, of which a film 500 nm thick on a mirror, with no reflection at its front, absorbs 7.9 by direct transitions. With only the radiative loss of a perfect absorber with that gap, a film's efficiency would be 6.3%. That is as uncertain as the absorption near the edge.", "The shift exceeds the gap that it corrects, so the strength of the absorption near the edge is uncertain. Where that absorption is strong, the index is uncertain too, even at long wavelengths. In a magnet one shift for all transitions is crude, and those within an ion's own shell, which colour many such crystals, are missing. If p, d or f levels of Bi form a band edge, spin–orbit coupling mixes them, which can brighten a weak or forbidden transition, though not one that parity forbids. r²SCAN misplaces the f levels of La, so the transitions from or to them are unreliable.", "The remaining notes are on the crystal's structure and ground state.", "The magnetic order is undecided, since the lowest states are too close to rank with confidence.", "The gap depends on the order: in r²SCAN and on the same k-points, another state, with a net moment of 1.0 μB per formula unit, has a gap that is 0.27 eV narrower.", "Where a spin is spread over several atoms, as here, the gap in r²SCAN was typically about half of HSE06's in our tests.", "By the formula's charges, its Bi has a partly filled s shell, so in the real crystal those ions may split into two valences, and have no moments. In our tests the lowest forms of BaBiO₃, SrBiO₃ and BiO₂ had two Bi sites and no moments."]}, "run_times": {"this_property": ["HSE06 single point with band energies (20 atoms, 25 k-points, bands at 4 k-points, spin-polarised): 83 s on 16 vCPUs (Intel Xeon).", "r²SCAN single point with independent-particle optics (20 atoms, 108 k-points, 207 bands, k·p interpolation between the k-points, spin-polarised): 54 s on 16 vCPUs (AMD EPYC).", "r²SCAN single point with independent-particle optics (20 atoms, 108 k-points, 1 k-point for the optics, 85 empty bands, spin-polarised): 37 s on 16 vCPUs (AMD EPYC).", "Together these used 46 vCPU-minutes."]}}